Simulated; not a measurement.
{"formula": "YTaO4", "space_group": "I4_1/a", "property": "point defect", "of": {"defect": "Fe on Ta's site"}, "method": {"name": "r²SCAN supercell at one k-point, searched from several starting structures in PBEsol, corrected for its size, and set against HSE06's band edges", "program": "VASP 6.6.1, with our DFT code for the band edges and the permittivity, and pydefect 0.10.1 for the correction", "known_error": "Twenty-nine levels of Ti to Cu, nearly all in tetrahedral semiconductors, were 0.2 eV from measured ones on average, but both in gaps of over 3.5 eV were 0.8 too high; formation energies were 0.5 eV off for Schottky and Frenkel pairs, nearly all in halides, and a like calculation of neutral oxygen vacancies was 0.8 eV off."}, "notes": ["Charges from +3 to −4 were calculated, in a supercell of 60 atoms whose images lie 9.9 Å apart. There, at one mean-value k-point, away from Γ, VASP relaxed 38 defect structures with PBEsol, and then, with r²SCAN, the best at each charge that the defect held. A relaxation stops, often at its first step in the second functional, once it is predicted to gain under 4 meV more in the first or 8 meV in the second, and that gain is counted. One that runs out of steps may have up to 50 meV left. The size correction (after Kumagai and Oba) uses a static permittivity of 15 to 21 by axis.", "The band edges are HSE06's, by our DFT code, 6.1 eV apart. Aligned by the mean electrostatic potential, HSE06's valence-band top lies 0.71 eV below r²SCAN's, and its conduction-band bottom 0.40 eV above r²SCAN's, whose gap is 4.94 eV with the supercell's settings. These values leave out spin–orbit coupling, which narrows the ground state's gap by 0.02 eV. Unless it is said below, a deep level stays put while those edges move, so its depth changes by that edge's shift.", "The remaining notes are on the crystal's structure and ground state.", "In a wide-gap oxide of Ti, V, Nb, Ta, Mo or W, the gap in r²SCAN is typically 0 to 15% below the measured edge of absorption, by our tests."], "caution": "Some of these results are doubtful; see the notes after them.", "structure": {"origin_choice": 2, "cell": {"a": 5.198, "c": 10.96}, "sites": [["Y", "4a", 0, 0.25, 0.125], ["Ta", "4b", 0, 0.25, 0.625], ["O", "16f", 0.1793, 0.0015, 0.7156]], "relaxed_in": "r²SCAN", "starting_structure": "a guess, made by putting other elements into another crystal's structure, and relaxing or resizing it with learned potentials"}, "values": {"stable_charges": null, "transition_levels": null, "formation_energy_with_fermi_level_at_valence_band_top_eV": null, "formation_energy_with_fermi_level_in_mid_gap_eV": null}, "ground_state": {"method": "r²SCAN", "program": "our DFT code", "energy_above_hull_meV_per_atom": 15, "magnetic_order": "none"}, "notes_on_the_results": {"notes": ["The defect's levels aren't settled, since at a charge of −4 a run didn't finish or didn't settle.", "The study goes on without counting those runs of the defect, so none of the numbers below is settled. That leaves no calculated state at a charge of −4, though one there may be stable. It may lie far lower, so any formation energy below may be far too high, and any charge beyond those that were calculated is a guess. As the Fermi level rises through the gap, the defect's charge goes from +3 to +1, then 0, then −1, then −2, then −3. (+3/+1) isn't settled: at a charge of +2, its electron might trap itself in so polar a crystal, and no distortion that would trap it was calculated. Whatever that state's energy, the charges +3 and +1 cross 0.20 eV above the valence-band top and 5.85 eV below the conduction-band bottom. The charge of +1 may not be stable at all, since the state at a charge of +2 may lie lower. (+1/0) lies 1.68 eV above the valence-band top and 4.38 eV below the conduction-band bottom. (0/−1) lies 1.89 eV above the valence-band top and 4.16 eV below the conduction-band bottom. (−1/−2) lies 2.03 eV above the valence-band top and 4.03 eV below the conduction-band bottom. (−2/−3) lies 4.62 eV above the valence-band top and 1.43 eV below the conduction-band bottom.", "At a charge of −3, with four unpaired electrons and 93% of the atoms' spin on one Fe, it has 4 O at 2.05 Å, where Ta had 4 O at 1.88 Å. At a charge of −2, with five unpaired electrons and 85% of the atoms' spin on one Fe, it has 4 O at 1.93 Å, where Ta had 4 O at 1.88 Å. At a charge of −1, with four unpaired electrons and 85% of the atoms' spin on one Fe, it has 4 O at 1.81 Å, where Ta had 4 O at 1.88 Å. At a charge of 0, with three unpaired electrons and 85% of the atoms' spin on one Fe, it has 4 O at 1.73 Å, where Ta had 4 O at 1.88 Å. At a charge of +1, with two unpaired electrons and 76% of the atoms' spin on one Fe, it has 4 O at 1.67 Å, where Ta had 4 O at 1.88 Å.", "Formation energy, not settled: −0.01 eV with the Fermi level in mid-gap (0.04 eV at the valence-band top and −7.50 eV at the conduction-band bottom), under the conditions of growth that favour the defect most, with chemical potentials, counted from the elements at 0 K, of −2.66 eV for Fe and −8.74 eV for Ta, in equilibrium with O₂ gas at 1000 K and 1 bar, solid Y₃TaO₇ from the Materials Project and solid Y₃Fe₅O₁₂ from the Materials Project. Where the energy is below zero, the defect would form until it had moved the Fermi level.", "At a charge of −1 the defect can capture an electron from the conduction-band bottom, which frees 4.03 eV. Its luminescence isn't settled, since its levels aren't, so these numbers are only for information. The atoms then move, by 5.9 amu^½ Å in mass-weighted distance, and give 1.68 eV to phonons, so the emission peaks at 2.35 eV. Of that relaxation, 0.58 eV is the correction for the cell's size, mostly for the ions' polarisation beyond it. The motion and its forces are only those within the cell. By the forces that set off that motion, the phonons' mean energy is 65 meV, and so the Huang–Rhys factor is 26. That makes the band 0.78 eV wide at half its height in the cold, and 0.84 eV at 300 K. The two states' parabolas cross 0.82 eV up, which is the classical barrier to capture without light. Any error in HSE06's gap passes into these energies.", "Where Fe has a partly filled d or f shell, its levels are less sure, since r²SCAN misplaces such a shell. At a charge of +3 a state with four unpaired electrons lay lowest in PBEsol, but had some of its charge in a band. So the one that was kept, with no unpaired electrons, may be an excited state, and that charge more stable than it seems.", "These further numbers aren't settled. With a calculated band mass of 1.9 free-electron masses, a hydrogen-like model would bind the electron at a charge of +2 by roughly 0.66 eV, though it doesn't hold for so tight an orbit.", "No charge more positive than +3 was calculated, though it may reach one, so a level may be missing, and the formation energy too high. Only the nearest neighbours are listed, so longer bonds may be left out.", "The remaining notes are on the crystal's structure and ground state.", "The crystal lies 15 meV per atom above another structure of this formula, a measured one (COD 1535553) in space group P2/c."]}, "run_times": {"this_property": ["Our DFT code, r²SCAN single point (12 atoms, 75 k-points): 7 s on 4 vCPUs (Intel Xeon).", "Our DFT code, HSE06 single point with band energies (12 atoms, 32 k-points, bands at 4 k-points): 28 s on 16 vCPUs (Intel Xeon).", "Our DFT code, r²SCAN single point with band energies (12 atoms, 128 k-points, bands at 4 k-points): 9 s on 4 vCPUs (Intel Xeon).", "Our DFT code, r²SCAN DFPT Γ-point phonons, permittivity and Born charges with their ground state (12 atoms, 75 k-points, further k-points of its own for the field's response): 15 s on 16 vCPUs (AMD EPYC).", "pydefect, finite-size charge corrections, 42 runs: 2 to 4 s each on 4 vCPUs, summing to 95 s.", "Its runs, timed or not, include those on the perfect crystal, and any on an element, but not those behind its hull of competing phases."]}}